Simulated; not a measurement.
{"material": "amorphous Al₂Hf₂O₇ on monolayer MoTe₂", "family": "amorphous insulators on monolayer channels", "design": {"channel": "MoTe2", "host": "Al", "guest": "Hf", "share": 0.5, "nitrogen": 0}, "what": "one periodic stack of amorphous Al₂Hf₂O₇ and monolayer MoTe₂, with two interfaces", "formula": "Al28Hf28Mo12H8O102Te24", "method": "A stack is periodic, with one perfect trigonal prismatic sheet of 12 formula units between the two faces of a film of the insulator. The film was melted and quenched alone by the learned potential PET-MAD, with every mass set to 25 u, and four hydrogens on each face, which extra anions balance (two H₂O in an oxide). Restraints kept it within 21 Å, the anions apart, and each hydrogen on an anion near its face. That potential, with D3's dispersion, laid the sheet on the film and set the stack's height. Then r²SCAN+rVV10 relaxed its atoms for up to about eight steps at Γ, and r²SCAN at one other k-point lined up the sheet and the film's middle by the potentials at their atoms. The insulator's edges are medians over 6 cells of the glass alone, which PET-MAD quenched and r²SCAN relaxed. They are from PBE0 with 1/ε∞ of exact exchange, in one snapshot of PET-MAD's zero-point and 300 K vibrations. The sheet is cut from the 2H crystal, as r²SCAN+rVV10 relaxes that. Its edges are the free sheet's in HSE06, each moved as spin–orbit coupling moves r²SCAN's. The code is our DFT code, but for the crystal, the spin–orbit shifts and the glass's ε∞, which are VASP's.", "check_against_measurements": {"summary": "This method failed its check, against 20 barriers for holes by photoemission on MoS₂ and WS₂ of one or more layers. A change of insulator was 1.31 eV off (root mean square), where 0.5 was allowed and predicting no change gives 1.28. The values were 1.0 eV off, and the worst, one each of TiO₂ and ZnO, 2.5 eV. Three changes of channel on silica were 0.95 eV off, against 0.57. Six conduction edges by internal photoemission were from 0.4 eV too low to 1.4 eV too high. These figures are from before hydrogen was tethered to the anions in the melt. The channel's gap, which the barrier for electrons subtracts, is unchecked, as are the density, the permittivity and the bonds.", "properties": {}}, "caveats": ["The barriers rest on the dipoles of the film's faces, which the potential and the assumed amount of hydrogen set, and the standard errors leave that out. The potential feels no long-range field, and nothing keeps a film unpolarised. So a stack's barriers are for the film's middle, between faces whose own can differ by 2 eV. An insulator that is grown on a sheet may meet it quite differently, and its screening of the sheet's gap isn't included.", "A stack has a gap if r²SCAN gives it over 0.3 eV at its one k-point. The others are averaged in, and the mean is unsound if they are the majority.", "By our own rule, a cell is partly crystallised if its cations' strongest Bragg peak is over half a perfect crystal's. Glassy ones have 0.15 to 0.4 of it, and some lie between.", "The hybrid's gaps of these glasses can miss those of real films by about 2 eV either way. Silica's is 9.9 eV against a measured 8.9 (Afanas'ev and Stesmans, 2000).", "The quick quench leaves defects in some films, such as molecules of water, or silicon with under four anions."], "this_stack": {"electron_barrier_ev": 1.884, "hole_barrier_ev": 3.385, "r2scan_gap_at_one_k_point_ev": 1.524}, "mean_of_all_stacks": {"electron_barrier_ev": 1.76, "hole_barrier_ev": 3.509, "percent_with_a_gap": 100.0}, "partly_crystallised": false, "strongest_bragg_peak_of_the_cations": 0.278, "closest_pair_across_without_hydrogen": {"atoms": "Te–O", "angstrom": 3.02}, "hydrogens_on_no_anion": 0, "oxygens_with_two_or_more_hydrogens": 0, "quench_ps": 14.4, "structure_from_learned_potential": {"lattice_angstrom": [[12.271, 0.0, 0.0], [-6.135, 10.627, 0.0], [0.0, 0.0, 25.406]], "sites_fractional": [["Mo", 0.1735, 0.641, 0.0653], ["Te", 0.8388, 0.3084, 0.9943], ["Te", 0.8423, 0.3093, 0.136], ["Mo", 0.3408, 0.976, 0.0657], ["Te", 0.0071, 0.6421, 0.995], ["Te", 0.0076, 0.6425, 0.1359], ["Mo", 0.174, 0.1418, 0.0634], ["Te", 0.8406, 0.8078, 0.9939], ["Te", 0.8399, 0.8099, 0.1356], ["Mo", 0.3403, 0.4754, 0.0637], ["Te", 0.0058, 0.1409, 0.9928], ["Te", 0.0071, 0.1402, 0.1327], ["Mo", 0.5081, 0.8098, 0.0657], ["Te", 0.1733, 0.4757, 0.9932], ["Te", 0.1738, 0.4731, 0.1346], ["Mo", 0.5073, 0.3096, 0.0653], ["Te", 0.1728, 0.9734, 0.9946], ["Te", 0.1745, 0.9775, 0.1357], ["Mo", 0.6742, 0.6425, 0.0651], ["Te", 0.3414, 0.3084, 0.9927], ["Te", 0.339, 0.3087, 0.1347], ["Mo", 0.8388, 0.9743, 0.0636], ["Te", 0.5085, 0.6441, 0.9943], ["Te", 0.506, 0.6411, 0.1353], ["Mo", 0.674, 0.1425, 0.0659], ["Te", 0.341, 0.8073, 0.9958], ["Te", 0.3399, 0.8086, 0.1362], ["Mo", 0.8403, 0.4754, 0.0654], ["Te", 0.5086, 0.1435, 0.9955], ["Te", 0.5072, 0.1431, 0.1365], ["Mo", 0.0071, 0.8094, 0.0657], ["Te", 0.6741, 0.4757, 0.9946], ["Te", 0.6736, 0.4756, 0.1362], ["Mo", 0.0069, 0.3084, 0.0637], ["Te", 0.6721, 0.976, 0.9939], ["Te", 0.675, 0.9764, 0.1361], ["O", 0.6572, 0.9783, 0.5746], ["O", 0.8371, 0.9213, 0.4949], ["Hf", 0.0361, 0.81, 0.6767], ["Hf", 0.3673, 0.9956, 0.8238], ["O", 0.2417, 0.2201, 0.5632], ["O", 0.5233, 0.71, 0.6595], ["O", 0.416, 0.6386, 0.421], ["Hf", 0.6548, 0.998, 0.6605], ["O", 0.9852, 0.0777, 0.3633], ["O", 0.9164, 0.5925, 0.4244], ["Hf", 0.4056, 0.9034, 0.5412], ["O", 0.7268, 0.6066, 0.3607], ["Al", 0.6704, 0.6226, 0.5228], ["O", 0.5041, 0.4931, 0.3962], ["Al", 0.6679, 0.2481, 0.304], ["O", 0.044, 0.6514, 0.6598], ["O", 0.2364, 0.7918, 0.566], ["O", 0.8425, 0.8446, 0.3925], ["O", 0.9066, 0.827, 0.8229], ["O", 0.127, 0.636, 0.3563], ["O", 0.53, 0.4132, 0.765], ["Al", 0.4554, 0.7394, 0.3122], ["O", 0.4879, 0.875, 0.4768], ["O", 0.9724, 0.2728, 0.5346], ["O", 0.6645, 0.5253, 0.6583], ["O", 0.053, 0.8903, 0.6083], ["O", 0.3233, 0.9896, 0.4863], ["O", 0.3078, 0.3704, 0.6534], ["O", 0.7633, 0.9148, 0.6717], ["Al", 0.4268, 0.7405, 0.6226], ["O", 0.3325, 0.9845, 0.8997], ["O", 0.7981, 0.6273, 0.7663], ["O", 0.2398, 0.8749, 0.6706], ["O", 0.5383, 0.0972, 0.7819], ["Al", 0.7359, 0.2123, 0.4281], ["O", 0.7691, 0.7433, 0.57], ["Hf", 0.0881, 0.5989, 0.4353], ["O", 0.5511, 0.0949, 0.295], ["Hf", 0.2635, 0.213, 0.825], ["O", 0.9873, 0.544, 0.5094], ["Al", 0.6635, 0.5158, 0.7285], ["O", 0.7497, 0.275, 0.4941], ["O", 0.9788, 0.0412, 0.5906], ["O", 0.8878, 0.3752, 0.6988], ["O", 0.0177, 0.2834, 0.7832], ["O", 0.7502, 0.0662, 0.4837], ["O", 0.0988, 0.9684, 0.4255], ["Al", 0.8841, 0.6058, 0.4925], ["O", 0.2738, 0.6473, 0.644], ["Hf", 0.1767, 0.8343, 0.3491], ["Al", 0.9339, 0.2706, 0.7249], ["Hf", 0.6508, 0.8842, 0.5103], ["Hf", 0.7989, 0.8073, 0.7554], ["Hf", 0.9358, 0.8799, 0.5477], ["O", 0.6335, 0.6617, 0.7253], ["O", 0.5933, 0.6977, 0.4869], ["O", 0.5066, 0.932, 0.8469], ["O", 0.547, 0.5663, 0.5735], ["Hf", 0.6506, 0.3313, 0.5417], ["Hf", 0.8556, 0.02, 0.4249], ["O", 0.1404, 0.9837, 0.3184], ["O", 0.476, 0.0803, 0.5695], ["O", 0.4475, 0.2737, 0.3864], ["O", 0.6593, 0.833, 0.785], ["Hf", 0.6423, 0.6981, 0.4039], ["Al", 0.3871, 0.5339, 0.3685], ["O", 0.4557, 0.8536, 0.3548], ["O", 0.9457, 0.0118, 0.7529], ["O", 0.4823, 0.8381, 0.2579], ["O", 0.2716, 0.8373, 0.2871], ["O", 0.2095, 0.0261, 0.8096], ["O", 0.6805, 0.3642, 0.7168], ["O", 0.5437, 0.6754, 0.3358], ["O", 0.2619, 0.3739, 0.3902], ["Al", 0.3762, 0.351, 0.4295], ["O", 0.3876, 0.4349, 0.4923], ["O", 0.1314, 0.4912, 0.7196], ["Al", 0.1355, 0.1008, 0.4661], ["Hf", 0.6732, 0.6805, 0.6426], ["O", 0.2599, 0.4763, 0.5675], ["O", 0.0585, 0.4175, 0.4382], ["O", 0.3461, 0.991, 0.3659], ["O", 0.0181, 0.616, 0.766], ["Hf", 0.3874, 0.6038, 0.4972], ["O", 0.4564, 0.7494, 0.5544], ["Hf", 0.4014, 0.0379, 0.6498], ["O", 0.617, 0.3598, 0.2936], ["Al", 0.2015, 0.7378, 0.6314], ["Hf", 0.4336, 0.1206, 0.4205], ["Hf", 0.3798, 0.3997, 0.5773], ["Hf", 0.6218, 0.416, 0.3626], ["Hf", 0.7991, 0.1766, 0.553], ["O", 0.8028, 0.0731, 0.8316], ["O", 0.8289, 0.1393, 0.6293], ["O", 0.4522, 0.8979, 0.6267], ["O", 0.2862, 0.0663, 0.606], ["O", 0.0378, 0.1608, 0.4564], ["Al", 0.8663, 0.6954, 0.396], ["Al", 0.9512, 0.1264, 0.8064], ["O", 0.8565, 0.1857, 0.3998], ["Hf", 0.2258, 0.4666, 0.7849], ["Hf", 0.1788, 0.4433, 0.6488], ["O", 0.1794, 0.5605, 0.8306], ["Al", 0.7308, 0.2942, 0.6695], ["O", 0.0078, 0.248, 0.2336], ["O", 0.0531, 0.4598, 0.6093], ["O", 0.9916, 0.7852, 0.3526], ["O", 0.2253, 0.6047, 0.4888], ["Al", 0.5378, 0.9205, 0.4119], ["O", 0.0691, 0.106, 0.8381], ["O", 0.5181, 0.2343, 0.4855], ["O", 0.5774, 0.08, 0.4171], ["O", 0.7402, 0.516, 0.531], ["O", 0.4882, 0.3128, 0.5739], ["Al", 0.1462, 0.6761, 0.8131], ["O", 0.2675, 0.3801, 0.8511], ["O", 0.041, 0.8468, 0.7521], ["Hf", 0.3572, 0.1487, 0.5352], ["Al", 0.9461, 0.7063, 0.7956], ["O", 0.5476, 0.8922, 0.7227], ["O", 0.6981, 0.303, 0.3799], ["O", 0.2527, 0.2794, 0.7573], ["Al", 0.0116, 0.5328, 0.7089], ["Al", 0.1423, 0.0703, 0.6004], ["Hf", 0.649, 0.0006, 0.7895], ["Al", 0.0456, 0.9661, 0.7987], ["O", 0.0695, 0.5052, 0.2533], ["Hf", 0.0583, 0.2861, 0.3951], ["O", 0.9915, 0.7719, 0.5053], ["O", 0.0418, 0.2646, 0.6782], ["O", 0.762, 0.6557, 0.4597], ["Al", 0.1437, 0.8866, 0.4759], ["O", 0.3848, 0.6027, 0.7591], ["Al", 0.0099, 0.9437, 0.3634], ["O", 0.0627, 0.3801, 0.3286], ["O", 0.3841, 0.1739, 0.6996], ["Al", 0.9625, 0.3352, 0.2712], ["O", 0.132, 0.0086, 0.5213], ["Hf", 0.5208, 0.2518, 0.7559], ["Al", 0.529, 0.7292, 0.7352], ["Al", 0.4274, 0.9484, 0.3063], ["O", 0.3153, 0.586, 0.3167], ["O", 0.7438, 0.2977, 0.5984], ["Al", 0.2719, 0.2338, 0.6938], ["O", 0.785, 0.121, 0.7274], ["Hf", 0.0805, 0.4546, 0.5337], ["O", 0.1317, 0.1045, 0.6689], ["O", 0.0332, 0.6989, 0.8531], ["O", 0.8577, 0.7751, 0.6786], ["O", 0.1711, 0.7895, 0.4322], ["O", 0.5952, 0.1341, 0.6707], ["Hf", 0.9395, 0.0715, 0.665], ["O", 0.8111, 0.2923, 0.2776], ["O", 0.6614, 0.8843, 0.4155], ["O", 0.2979, 0.1945, 0.4598], ["Al", 0.1565, 0.5438, 0.3139], ["O", 0.4217, 0.2043, 0.8263], ["O", 0.2675, 0.8237, 0.7997], ["H", 0.9848, 0.1654, 0.2458], ["H", 0.2103, 0.0674, 0.3143], ["H", 0.5621, 0.8829, 0.2401], ["H", 0.0544, 0.5586, 0.2302], ["H", 0.0557, 0.7588, 0.8812], ["H", 0.4739, 0.8481, 0.8603], ["H", 0.3759, 0.9523, 0.9202], ["H", 0.2556, 0.4064, 0.8853]]}, "structure_after_r2scan": {"lattice_angstrom": [[12.271, 0.0, 0.0], [-6.135, 10.627, 0.0], [0.0, 0.0, 25.406]], "sites_fractional": [["Mo", 0.1348, 0.5676, 0.0573], ["Te", 0.7988, 0.2325, 0.9867], ["Te", 0.8016, 0.2337, 0.1305], ["Mo", 0.2987, 0.8995, 0.0584], ["Te", 0.9644, 0.5662, 0.9883], ["Te", 0.9665, 0.5651, 0.1283], ["Mo", 0.1329, 0.0677, 0.058], ["Te", 0.7996, 0.7327, 0.9869], ["Te", 0.7979, 0.7323, 0.1306], ["Mo", 0.2993, 0.3984, 0.0568], ["Te", 0.9644, 0.0654, 0.9872], ["Te", 0.9659, 0.0667, 0.1286], ["Mo", 0.4654, 0.7336, 0.0581], ["Te", 0.1321, 0.3995, 0.9866], ["Te", 0.1343, 0.4003, 0.1276], ["Mo", 0.4657, 0.2348, 0.0582], ["Te", 0.1283, 0.8979, 0.9892], ["Te", 0.1326, 0.901, 0.1294], ["Mo", 0.6347, 0.5671, 0.0584], ["Te", 0.299, 0.2315, 0.9856], ["Te", 0.2989, 0.234, 0.1289], ["Mo", 0.799, 0.8974, 0.0585], ["Te", 0.468, 0.5678, 0.9874], ["Te", 0.4651, 0.5653, 0.1282], ["Mo", 0.6364, 0.0686, 0.0593], ["Te", 0.3007, 0.7343, 0.9871], ["Te", 0.2989, 0.733, 0.1292], ["Mo", 0.7978, 0.3965, 0.0586], ["Te", 0.4701, 0.0687, 0.9892], ["Te", 0.4664, 0.0676, 0.1291], ["Mo", 0.963, 0.7327, 0.0595], ["Te", 0.6335, 0.4, 0.9874], ["Te", 0.6325, 0.3993, 0.1296], ["Mo", 0.965, 0.2334, 0.0579], ["Te", 0.6337, 0.9008, 0.9879], ["Te", 0.6327, 0.899, 0.129], ["O", 0.6654, 0.9935, 0.577], ["O", 0.8463, 0.9368, 0.4968], ["Hf", 0.0445, 0.8246, 0.6783], ["Hf", 0.3721, 0.0097, 0.8244], ["O", 0.2506, 0.2358, 0.565], ["O", 0.5395, 0.7379, 0.6608], ["O", 0.4268, 0.6544, 0.4231], ["Hf", 0.6634, 0.0128, 0.6631], ["O", 0.997, 0.0955, 0.3657], ["O", 0.9244, 0.6074, 0.4257], ["Hf", 0.4169, 0.9213, 0.5429], ["O", 0.7367, 0.6248, 0.3624], ["Al", 0.6796, 0.6385, 0.5247], ["O", 0.515, 0.51, 0.3985], ["Al", 0.6807, 0.2668, 0.3072], ["O", 0.0507, 0.6663, 0.6581], ["O", 0.2465, 0.8099, 0.5663], ["O", 0.8532, 0.8621, 0.3946], ["O", 0.9163, 0.8503, 0.8242], ["O", 0.1347, 0.648, 0.3562], ["O", 0.5428, 0.432, 0.7712], ["Al", 0.4641, 0.7542, 0.314], ["O", 0.4988, 0.8915, 0.4786], ["O", 0.9809, 0.2877, 0.5364], ["O", 0.6674, 0.5389, 0.6622], ["O", 0.0614, 0.9066, 0.6106], ["O", 0.3338, 0.0056, 0.4877], ["O", 0.317, 0.3872, 0.6553], ["O", 0.7771, 0.9344, 0.6777], ["Al", 0.4356, 0.7578, 0.6242], ["O", 0.2863, 0.9376, 0.8923], ["O", 0.8086, 0.649, 0.7688], ["O", 0.2466, 0.8901, 0.6709], ["O", 0.5471, 0.1146, 0.7828], ["Al", 0.7463, 0.2273, 0.4307], ["O", 0.7785, 0.7601, 0.5718], ["Hf", 0.0961, 0.6129, 0.4354], ["O", 0.5586, 0.1155, 0.3011], ["Hf", 0.2739, 0.2327, 0.8288], ["O", 0.9966, 0.5589, 0.5102], ["Al", 0.6718, 0.5355, 0.7328], ["O", 0.759, 0.2903, 0.4966], ["O", 0.9885, 0.0577, 0.5923], ["O", 0.8971, 0.3942, 0.7], ["O", 0.0275, 0.3058, 0.7851], ["O", 0.7603, 0.0822, 0.4861], ["O", 0.1089, 0.9844, 0.4277], ["Al", 0.8932, 0.6207, 0.494], ["O", 0.282, 0.6641, 0.6445], ["Hf", 0.1868, 0.8502, 0.3502], ["Al", 0.9422, 0.2899, 0.727], ["Hf", 0.6608, 0.9, 0.5127], ["Hf", 0.8094, 0.8301, 0.7558], ["Hf", 0.9459, 0.8961, 0.5491], ["O", 0.6424, 0.6805, 0.7275], ["O", 0.6032, 0.714, 0.489], ["O", 0.5153, 0.9579, 0.8508], ["O", 0.5554, 0.5833, 0.5754], ["Hf", 0.6596, 0.3464, 0.5442], ["Hf", 0.8656, 0.0362, 0.427], ["O", 0.1499, 0.0002, 0.32], ["O", 0.4871, 0.0987, 0.5715], ["O", 0.4595, 0.2916, 0.3886], ["O", 0.6696, 0.854, 0.7867], ["Hf", 0.6516, 0.7147, 0.4059], ["Al", 0.3971, 0.5499, 0.3703], ["O", 0.4643, 0.8688, 0.3565], ["O", 0.9571, 0.0367, 0.7551], ["O", 0.4987, 0.8633, 0.2633], ["O", 0.2828, 0.8594, 0.2878], ["O", 0.2174, 0.0457, 0.8113], ["O", 0.6883, 0.3796, 0.7196], ["O", 0.5524, 0.6906, 0.3377], ["O", 0.2728, 0.39, 0.3921], ["Al", 0.387, 0.367, 0.4314], ["O", 0.3979, 0.4509, 0.494], ["O", 0.1407, 0.5111, 0.7202], ["Al", 0.1459, 0.1171, 0.4679], ["Hf", 0.6816, 0.695, 0.6444], ["O", 0.269, 0.4918, 0.5685], ["O", 0.0684, 0.4319, 0.4392], ["O", 0.3519, 0.0038, 0.3707], ["O", 0.03, 0.6431, 0.7638], ["Hf", 0.3969, 0.6196, 0.4992], ["O", 0.4648, 0.7653, 0.5562], ["Hf", 0.4097, 0.054, 0.652], ["O", 0.6316, 0.38, 0.2966], ["Al", 0.209, 0.7541, 0.6312], ["Hf", 0.4464, 0.1377, 0.4217], ["Hf", 0.3885, 0.4149, 0.5793], ["Hf", 0.6341, 0.4343, 0.3654], ["Hf", 0.8082, 0.1924, 0.5552], ["O", 0.8128, 0.0957, 0.8337], ["O", 0.8384, 0.1535, 0.6312], ["O", 0.4598, 0.9142, 0.6283], ["O", 0.2953, 0.0815, 0.6073], ["O", 0.0477, 0.1765, 0.4586], ["Al", 0.876, 0.7121, 0.3977], ["Al", 0.9621, 0.1497, 0.8091], ["O", 0.8664, 0.2014, 0.4019], ["Hf", 0.2357, 0.4896, 0.7865], ["Hf", 0.1871, 0.4602, 0.6498], ["O", 0.1939, 0.5907, 0.829], ["Al", 0.7384, 0.3086, 0.6726], ["O", 0.0033, 0.2453, 0.233], ["O", 0.0617, 0.4747, 0.6098], ["O", 0.0016, 0.8019, 0.3549], ["O", 0.2343, 0.6193, 0.4892], ["Al", 0.5469, 0.9354, 0.4135], ["O", 0.0798, 0.1287, 0.8403], ["O", 0.5288, 0.2505, 0.4875], ["O", 0.5889, 0.0952, 0.4193], ["O", 0.7494, 0.5317, 0.533], ["O", 0.4971, 0.3297, 0.5754], ["Al", 0.1643, 0.7073, 0.808], ["O", 0.2753, 0.4011, 0.8521], ["O", 0.0474, 0.8722, 0.752], ["Hf", 0.367, 0.1648, 0.5366], ["Al", 0.9581, 0.7321, 0.7973], ["O", 0.5565, 0.9119, 0.7255], ["O", 0.7083, 0.3199, 0.3835], ["O", 0.2645, 0.2956, 0.7599], ["Al", 0.0206, 0.5519, 0.7087], ["Al", 0.1518, 0.086, 0.6022], ["Hf", 0.658, 0.0217, 0.7924], ["Al", 0.0548, 0.9896, 0.8005], ["O", 0.0799, 0.5114, 0.2522], ["Hf", 0.0687, 0.2998, 0.3961], ["O", 0.0009, 0.7872, 0.5068], ["O", 0.0505, 0.2833, 0.6804], ["O", 0.7707, 0.671, 0.4616], ["Al", 0.1544, 0.9016, 0.4773], ["O", 0.3944, 0.6213, 0.7585], ["Al", 0.0208, 0.9604, 0.3655], ["O", 0.0739, 0.3901, 0.3284], ["O", 0.3945, 0.1924, 0.7015], ["Al", 0.9716, 0.3417, 0.2711], ["O", 0.1421, 0.0243, 0.5231], ["Hf", 0.5298, 0.2697, 0.7592], ["Al", 0.5401, 0.7506, 0.7373], ["Al", 0.4405, 0.9639, 0.3062], ["O", 0.324, 0.6009, 0.3186], ["O", 0.7521, 0.3123, 0.6011], ["Al", 0.2823, 0.2514, 0.6963], ["O", 0.7918, 0.1426, 0.7295], ["Hf", 0.0902, 0.47, 0.5341], ["O", 0.1425, 0.1231, 0.6705], ["O", 0.0599, 0.7358, 0.8506], ["O", 0.8647, 0.7875, 0.679], ["O", 0.1796, 0.8028, 0.4336], ["O", 0.6037, 0.1488, 0.6721], ["Hf", 0.9518, 0.0912, 0.6666], ["O", 0.8239, 0.3099, 0.2814], ["O", 0.6711, 0.9004, 0.4172], ["O", 0.308, 0.2109, 0.4615], ["Al", 0.1636, 0.5544, 0.3135], ["O", 0.4292, 0.2163, 0.8301], ["O", 0.2851, 0.8511, 0.7876], ["H", 0.9942, 0.1691, 0.2476], ["H", 0.2186, 0.0836, 0.3137], ["H", 0.5171, 0.8665, 0.2264], ["H", 0.0617, 0.5601, 0.2277], ["H", 0.0969, 0.8016, 0.8769], ["H", 0.4992, 0.8903, 0.8745], ["H", 0.314, 0.8913, 0.9137], ["H", 0.2576, 0.4228, 0.8863]]}, "definitions": "The barrier for holes is the channel's valence edge less the insulator's, and that for electrons is the insulator's conduction edge less the channel's. By our own rule, the glass's valence edge passes over one filled level for every 20 anions, which in oxides usually puts it 0.2 to 0.7 eV under the highest, and with nitrogen can put it further. Its conduction edge passes over up to as many empty levels that are spread over fewer than ten atoms.", "run_times": ["r²SCAN and HSE06 on the channel in our DFT code, 2 runs (3 to 12 atoms): 17 to 235 s each on 16 vCPUs (AMD EPYC, Intel Xeon).", "melt, quench and vibrations of the glass with PET-MAD, 6 runs (110 atoms): 1,183 to 3,055 s each on 4 vCPUs (AMD EPYC, Intel Xeon).", "r²SCAN relaxation of the glass in our DFT code, 6 runs (110 atoms): 103 to 421 s each on 16 vCPUs (AMD EPYC, Intel Xeon).", "levels of the glass in our DFT code, once with HSE06 and twice with dielectric-dependent PBE0, 6 runs (110 atoms): 289 to 497 s each on 16 vCPUs (AMD EPYC).", "melt and quench of the film with PET-MAD, 16 runs (166 atoms): 999 to 2,696 s each on 4 vCPUs (AMD EPYC, Intel Xeon).", "relaxation of the sheet on the film with PET-MAD and D3, 16 runs (202 atoms): 389 to 1,817 s each on 4 vCPUs (AMD EPYC, Intel Xeon).", "r²SCAN+rVV10 relaxation of the stack in our DFT code, 16 runs (202 atoms): 135 to 577 s each on 16 vCPUs (AMD EPYC, Intel Xeon)."]}